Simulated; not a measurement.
{"formula": "CaAgSi", "space_group": "P-6m2", "property": "orbital make-up of the electronic states", "method": {"name": "r²SCAN, with Löwdin's projections of the states", "program": "our DFT code", "known_error": "In our tests on 61 crystals, our DFT code and VASP agreed within 0.05 eV on a centre and 1 point on a share nine times in ten, but another choice of orbitals often changes a share by 10 to 60% of itself, and typically moves a centre by 0.1 eV, or by 0.3 for an early metal's d and 0.7 for a metal's p."}, "notes": ["Our DFT code projects the states on free atoms' orbitals, made orthogonal by Löwdin's method, and our own script averages over energy, so counts and shares are approximate.", "A shell's centre is the mean energy of the middle 80% of its filled states, over all its element's atoms, and its marks are the means around their 10% and 90% points. Its count includes its share of the bonds, so a formally empty shell has one too.", "Energies are from the Fermi level, and states are counted down to −12 eV, or −17 for Si 3p. A shell may have gaps between its marks, so its centre is a mean and needn't be a level. Weight in a distant band can pull a mark far out, and the centre too.", "Densities of states are of both spins, and are converged to about 5%, except beside narrow peaks and in dips. Those at the Fermi level are averaged over about 0.1 eV, so beside a steep edge they take in its tail.", "The rest of the states lies in shells that aren't named, such as most elements' outer s, or in no orbital, as between the atoms. Most metals' empty p shells aren't projected on, so their neighbours' counts and shares take in part of that weight.", "The empty d shell of Ca is projected on for the shares, and not for the counts.", "The d shell of Ca is wide enough to take in part of the neighbours' states, so its weight at the Fermi level can be too high."], "caution": "The crystal's structure or ground state is in some doubt; see the notes after the results.", "structure": {"cell": {"a": 4.495, "c": 10.826}, "sites": [["Ca", "1a", 0, 0, 0], ["Ca", "2g", 0, 0, 0.327], ["Ag", "1d", "1/3", "2/3", 0.5], ["Ag", "2i", "2/3", "1/3", 0.1632], ["Si", "1f", "2/3", "1/3", 0.5], ["Si", "2h", "1/3", "2/3", 0.1248]], "relaxed_in": "r²SCAN", "starting_structure": "a guess, made by putting other elements into another crystal's structure, and relaxing or resizing it with learned potentials"}, "values": {"filled_shells": {"Ag 4d": {"electrons_per_atom": 9.8, "centre_eV": -5.07, "lower_mark_eV": -5.6, "upper_mark_eV": -4.2}, "Si 3p": {"electrons_per_atom": 3.7, "centre_eV": -2.09, "lower_mark_eV": -5.3, "upper_mark_eV": -0.5}}, "states_at_the_fermi_level_per_eV_per_atom": 0.15, "mean_states_per_eV_per_atom_in_ranges_from_the_fermi_level": {"−1.5 to 0 eV": 0.51, "−0.3 to 0 eV": 0.23, "0 to 0.3 eV": 0.13, "0 to 1.5 eV": 0.23}, "shares_at_the_fermi_level_percent": {"Si 3p": 55, "Ca 3d": 26, "Ag 4d": 8, "the rest": 11}, "states_at_the_fermi_level_per_eV_per_atom_of_its_element": {"Ca 3d": 0.11, "Ag 4d": 0.035, "Si 3p": 0.24}}, "ground_state": {"method": "r²SCAN", "program": "our DFT code", "energy_above_hull_meV_per_atom": 22, "magnetic_order": "none"}, "notes_on_the_results": {"notes": ["Within 1.5 eV of the Fermi level the density of states, per eV and atom and averaged over about 0.1 eV, is highest (0.87) at −0.50 eV. It stays above half of that from −1.83 to −0.33 eV, which reaches beyond those 1.5 eV. Within 1.5 eV of the Fermi level it is lowest (0.057) at +0.85 eV.", "The remaining notes are on the crystal's structure and ground state.", "Another structure of this formula, one from OQMD in space group Imm2, lies 21 meV per atom below the crystal."]}, "run_times": {"this_property": ["Our DFT code, r²SCAN single point with density of states, 2 runs (9 atoms, 324 k-points, 1,734-point k-mesh for the density of states): 12 to 14 s each on 16 vCPUs (AMD EPYC).", "Of these, the runs added for the analysis of the shells (methods run: r²SCAN) used 3.2 vCPU-minutes.", "Of these, the runs added for the analysis of the Fermi level (methods run: r²SCAN) used 3.7 vCPU-minutes.", "A calculation may also rest on runs that weren't added for it."]}}